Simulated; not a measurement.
{"formula": "FePt2Cu", "space_group": "P4/mmm", "property": "relaxed structure and formation energy", "method": {"name": "r²SCAN", "program": "our DFT code", "known_error": "On magnetic metals in our tests, it missed measured formation enthalpies by 0.08 eV per atom and volumes by 2% on average. Its competing phases and elements may have used any of our builds. Put on one zero, their energies agreed within 0.13 meV per atom in nine of ten, but about one magnetic run in fifty ended in another state."}, "notes": ["A learned potential took the relaxation's first steps, and DFT finished it. No distortion of lower symmetry was looked for, except any that an order of spins or orbitals brings, so the crystal may be unstable against one.", "The values with spin–orbit coupling rest on a further run, with no atom moved and the spins started along c. All the others leave it out. In our tests on six compounds, our DFT code and VASP differed by 0.01 eV per atom on average in the coupling's effect on the formation energy.", "The hull is built from a list of measured and predicted phases of these elements, in the same method. Most of those were relaxed by a learned potential and then loosely by DFT, which in a few left the potential's cell as it was.", "In our tests the cohesive energies of 22 transition metals missed by 0.4 eV per atom on average, and a compound carries its elements' errors in proportion.", "The states at the Fermi level are averaged over about 0.1 eV.", "A crystal with this formula and space group has been made, but this one began from another, predicted structure, and needn't have the same arrangement of atoms.", "The formation energy is relative to ferromagnetic bcc Fe, fcc Pt and fcc Cu.", "The relaxed crystal is itself among the listed phases, one from the Materials Project.", "r²SCAN puts the magnetic metals Cr, Fe and Co too low in energy beside many of their compounds, so one that has been made can seem unstable, most of all where that element is among its competing phases. In our tests, the formation energies of CoSb, Co₂P, Zr₂Co, HfCo₂, FeGe, FeSi and Cr₃Si lay about 0.1 to 0.2 eV per atom above measured ones, but those of Pt's alloys with Cr or Fe (CrPt₃, FePt, FePt₃ and Fe₃Pt) lay about as far below.", "r²SCAN can give a metal moments that are too large, or that the real one lacks, and can choose the wrong order."], "values": {"formation_energy_eV_per_atom": -0.288, "energy_above_hull_meV_per_atom": 39, "cohesive_energy_eV_per_atom": 5.27, "band_gap_eV": 0.0, "states_at_fermi_level_per_eV_per_atom": 0.52, "unenhanced_sommerfeld_coefficient_mJ_per_K2_per_mol_of_atoms": 1.23, "density_g_per_cm3": 15.45, "volume_Å3_per_atom": 13.69, "magnetic_order": "ferromagnetic", "kind_of_order_is_decided_in_this_method": true, "net_moment_μB_per_formula_unit": 3.82, "formation_energy_with_spin_orbit_eV_per_atom": -0.271, "band_gap_with_spin_orbit_eV": 0.0, "states_at_fermi_level_with_spin_orbit_per_eV_per_atom": 0.54, "dimensions_of_bonding": 3, "is_polar": false, "nearest_neighbours_Å": {"Fe–Pt": 2.65, "Pt–Cu": 2.65}, "neighbours": {"Fe": "8 Pt at 2.65 Å and 4 Fe at 2.76 Å [cuboctahedron]", "Pt": "4 Fe at 2.65 Å, 4 Cu at 2.65 Å and 4 Pt at 2.76 Å [cuboctahedron]", "Cu": "8 Pt at 2.65 Å and 4 Cu at 2.76 Å [cuboctahedron]"}, "shortest_distances_of_other_pairs_Å": {"Fe–Cu": 3.59}, "lowest_mixture_of_other_formulas": [{"formula": "Fe4Pt5Cu", "space_group": "P4/mmm", "share_of_atoms": 0.455, "formation_energy_eV_per_atom": -0.317, "structure_is_from": "Alexandria"}, {"formula": "PtCu3", "space_group": "Pm-3m", "share_of_atoms": 0.273, "formation_energy_eV_per_atom": -0.158, "structure_is_from": "the Materials Project"}, {"formula": "FePt3", "space_group": "Pm-3m", "share_of_atoms": 0.273, "formation_energy_eV_per_atom": -0.297, "structure_is_from": "the Materials Project"}], "energy_above_that_mixture_meV_per_atom": -19}, "measured": ["Measured: density 15.6 g/cm³ (tulameenite, calculated from lattice constants, X-ray cell).", "Measured: density 14.9 g/cm³ (tulameenite)."], "structure": {"cell": {"a": 2.762, "c": 7.179}, "sites": [["Fe", "1a", 0, 0, 0], ["Pt", "2h", 0.5, 0.5, 0.2495], ["Cu", "1b", 0, 0, 0.5]], "relaxed_in": "r²SCAN", "before_relaxation": {"source": "a calculated one from the Alexandria database", "space_group": "P4/mmm", "cell": {"a": 2.762, "c": 7.328}, "sites": [["Fe", "1a", 0, 0, 0], ["Pt", "2h", 0.5, 0.5, 0.2473], ["Cu", "1b", 0, 0, 0.5]]}}, "notes_on_the_results": {"notes": ["The crystal lies 39 meV per atom above another structure of this formula, one from OQMD in space group I4/mmm. That structure has a formation energy of −0.327 eV per atom and 13.7 Å³ per atom, and is listed with 4 atoms in its primitive cell. On its own mesh of k-points, that structure's gap is zero in r²SCAN."]}, "run_times": {"relaxation_and_ground_state": ["The learned potential PET-OMat, first guess at the structure, which DFT may not use (4 atoms): 9 s on 4 vCPUs (Intel Xeon).", "Our DFT code, r²SCAN single point, 15 runs: from 4 s (4 atoms, 588 k-points, light settings) to 56 s (8 atoms, 784 k-points, spin-polarised) on 4 vCPUs (Intel Xeon), summing to 4.7 min.", "Our DFT code, r²SCAN single point, 5 runs (spin-polarised): from 13 s (8 atoms, 2,304 k-points) to 83 s (16 atoms, 1,152 k-points) on 16 vCPUs, summing to 2.8 min.", "Our DFT code, r²SCAN relaxation (4 atoms, 726 k-points, spin-polarised, 5 steps): 18 s on 4 vCPUs (Intel Xeon).", "Our DFT code, r²SCAN relaxation, 6 runs (spin-polarised): from 12 s (8 atoms, 384 k-points, 7 steps) to 2.0 min (16 atoms, 1,152 k-points, 4 steps) on 16 vCPUs, summing to 3.9 min.", "Our DFT code, r²SCAN single point with band energies (4 atoms, 4,608 k-points, bands at 355 k-points, spin-polarised): 10 s on 16 vCPUs (AMD EPYC).", "Our DFT code, r²SCAN single point with density of states (4 atoms, 3,200 k-points, spin-polarised): 20 s on 16 vCPUs (Intel Xeon).", "Our DFT code, r²SCAN+SOC single point with density of states (4 atoms, 3,200 k-points): 17 s on 16 vCPUs (AMD EPYC).", "Together these used 2.3 vCPU-hours."]}}